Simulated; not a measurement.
{"formula": "Sc3Mn4Ge4", "space_group": "Immm", "property": "magnetic ground state among collinear orders", "method": {"name": "r²SCAN", "program": "dft", "known_error": "On metals of V to Ni other than oxides and halides in our tests, it told rightly whether a magnet has a net moment or is an antiferromagnet in 82 of 96, made strong magnets' net moments 14% too large on average, and gave moments to 13 of 22 that have no magnetic order. Its competing phases and elements may have used any of our builds. Put on one zero, their energies agreed within 0.13 meV per atom in nine of ten, but about one magnetic run in fifty ended in another state."}, "notes": ["The moments are spins alone, and a site's is that within a sphere whose radius is about 0.4 of its atom's shortest bond.", "A label such as Sc2 counts that element's sites, in the structure's order.", "Plain r²SCAN's moments in the antiferromagnetic metals that we tested were about right where the measured ones are large, but 1 to 2 μB too high where those are about 2 μB or less. Plain r²SCAN also gives moments, small or large, to many metals that have no magnetic order.", "r²SCAN's large moments on Mn made several metals' volumes over 5% too large in our tests."], "caution": "Some of these results are doubtful; see the notes after them.", "structure": {"cell": {"a": 4.018, "b": 7.019, "c": 13.316}, "sites": [["Sc", "2a", 0, 0, 0], ["Sc", "4j", 0.5, 0, 0.3778], ["Mn", "8l", 0, 0.306, 0.3244], ["Ge", "4h", 0, 0.1891, 0.5], ["Ge", "4i", 0, 0, 0.2208]], "relaxed_in": "r²SCAN", "starting_structure": "a calculated one, made by putting other elements into a structure from the Materials Project or the Crystallography Open Database and relaxing it with the learned potential PET-OMat"}, "values": {"magnetic_order": "antiferromagnetic", "kind_of_order_is_decided_in_this_method": true, "net_moment_μB_per_formula_unit": 0.0, "site_moments_μB": {"Sc2": [0.11, -0.11], "Mn": [3.46, -3.46]}, "list_of_orders": [{"order": "spins opposed in none of the Mn–Mn pairs at 2.80 Å, all at 2.88 Å and none at 4.72 Å", "energy_meV_per_magnetic_atom": -105}, {"order": "the ground state's order (spins opposed in none of the Mn–Mn pairs at 2.80 Å, all at 2.88 Å and all at 4.72 Å)", "energy_meV_per_magnetic_atom": -98}, {"order": "spins opposed in all of the Mn–Mn pairs at 2.80 Å, none at 2.88 Å and none at 4.72 Å", "energy_meV_per_magnetic_atom": -93}, {"order": "spins opposed in all of the Mn–Mn pairs at 2.80 Å, none at 2.88 Å and all at 4.72 Å", "energy_meV_per_magnetic_atom": -56}, {"order": "parallel spins", "energy_meV_per_magnetic_atom": 0}]}, "ground_state": {"method": "r²SCAN", "program": "dft", "energy_above_hull_meV_per_atom": 10}, "notes_on_the_results": {"notes": ["By their coarse meshes of k-points, the list's energies can be several meV off.", "Spins are parallel out to 2.72 Å, and opposed in all of the Mn–Mn pairs at 2.93 Å and in none at 4.02 Å. The spins form alternating (001) layers, 2.0 to 4.7 Å apart.", "This is the lowest state found from 17 collinear starts. The list's distances and energies, per Mn, are from rougher runs with fewer k-points, on the structure relaxed from parallel spins. With the two compared states relaxed and with the full k-points, this state lies 117 meV per Mn below parallel spins. The order that is lowest in the list ends 2.0 meV per Mn above this one. The list leaves out further states, from −55 up."]}}